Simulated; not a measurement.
{"formula": "La6Mg3Zn", "space_group": "P2_1/m", "property": "electric field gradients and quadrupole couplings", "method": {"name": "r²SCAN", "program": "dft", "known_error": "In our tests on 74 crystals, none a known magnet or with a U, 83 quadrupole couplings lay typically 10% from the measured ones, but small ones can be far off, and in four salts with nearly degenerate d orbitals Fe's Mössbauer splittings were mostly 1.6 to 3 times too large."}, "notes": ["The gradients are for atoms at rest. Vzz is the tensor's principal value of largest size. A coupling is the size of eQVzz/h, for the isotope's tabulated quadrupole moment Q (Stone, IAEA, INDC(NDS)-0833, 2021). A site's number counts its element's sites in the structure's order.", "The gradients are those of the magnetic state, whose order, uneven filling of the orbitals or slight distortion can give a site a gradient or an asymmetry that the structure's symmetry forbids. Where it makes a site's atoms differ, the largest is given. An NQR line leaves out the hyperfine field of that order, which would split it."], "caution": "Some of these results are doubtful; see the notes after them.", "structure": {"cell": {"a": 9.607, "b": 5.576, "c": 12.431, "beta": 109.67}, "sites": [["La", "2e", 0.0406, 0.25, 0.4157], ["La", "2e", 0.2621, 0.25, 0.0033], ["La", "2e", 0.3515, 0.25, 0.3486], ["La", "2e", 0.4205, 0.25, 0.6402], ["La", "2e", 0.6425, 0.25, 0.1889], ["La", "2e", 0.8301, 0.25, 0.83], ["Mg", "2e", 0.1041, 0.25, 0.7191], ["Mg", "2e", 0.7324, 0.25, 0.5205], ["Mg", "2e", 0.9656, 0.25, 0.1272], ["Zn", "2e", 0.5421, 0.25, 0.9156]], "relaxed_in": "r²SCAN", "starting_structure": "a calculated one from the Alexandria database"}, "values": {"sites": {"La1": {"Vzz_1e21_V_per_m2": 6.71, "asymmetry": 0.29, "Vzz_axis": "along its bonds to La and Mg", "isotope": "139La", "quadrupole_coupling_size_MHz": 33.4, "highest_NQR_line_MHz": 7.11}, "La2": {"Vzz_1e21_V_per_m2": -2.48, "asymmetry": 0.96, "Vzz_axis": "towards a neighbouring Zn", "isotope": "139La", "quadrupole_coupling_size_MHz": 12.4, "highest_NQR_line_MHz": 2.39}, "La3": {"Vzz_1e21_V_per_m2": -7.61, "asymmetry": 0.68, "Vzz_axis": "at 73° to its shortest bond (to La)", "isotope": "139La", "quadrupole_coupling_size_MHz": 37.9, "highest_NQR_line_MHz": 7.73}, "La4": {"Vzz_1e21_V_per_m2": 6.12, "asymmetry": 0.74, "Vzz_axis": "along b", "isotope": "139La", "quadrupole_coupling_size_MHz": 30.5, "highest_NQR_line_MHz": 6.15}, "La5": {"Vzz_1e21_V_per_m2": -3.64, "asymmetry": 0.13, "Vzz_axis": "at 22° to its shortest bond (to Zn)", "isotope": "139La", "quadrupole_coupling_size_MHz": 18.1, "highest_NQR_line_MHz": 3.88}, "La6": {"Vzz_1e21_V_per_m2": -7.33, "asymmetry": 0.72, "Vzz_axis": "at 28° to its shortest bond (to Zn)", "isotope": "139La", "quadrupole_coupling_size_MHz": 36.5, "highest_NQR_line_MHz": 7.4}, "Mg1": {"Vzz_1e21_V_per_m2": 0.58, "asymmetry": 0.3, "isotope": "25Mg", "quadrupole_coupling_size_MHz": 2.79, "highest_NQR_line_MHz": 0.823}, "Mg2": {"Vzz_1e21_V_per_m2": -0.2, "asymmetry": 0.99, "isotope": "25Mg", "quadrupole_coupling_size_MHz": 0.949, "highest_NQR_line_MHz": 0.251}, "Mg3": {"Vzz_1e21_V_per_m2": 0.13, "asymmetry": 0.85, "isotope": "25Mg", "quadrupole_coupling_size_MHz": 0.612, "highest_NQR_line_MHz": 0.166}, "Zn": {"Vzz_1e21_V_per_m2": 0.96, "asymmetry": 0.08, "isotope": "67Zn", "quadrupole_coupling_size_MHz": 2.83, "highest_NQR_line_MHz": 0.847}}}, "ground_state": {"method": "r²SCAN", "program": "dft", "energy_above_hull_meV_per_atom": 34, "magnetic_order": "ferromagnetic", "kind_of_order_is_decided_in_this_method": false}, "notes_on_the_results": {"notes": ["At Mg1, Mg2, Mg3 and Zn, a coarser mesh of k-points may change the gradient by up to a quarter, or by 0.04 × 10²¹ V/m² where it is small.", "Where the asymmetry is near 1, Vzz's sign and axis say little.", "The remaining notes are on the crystal's structure and ground state.", "The magnetic order is undecided, since the lowest states are too close to rank with confidence. DFT often gives a metal weak moments that the real one lacks, so this one's may not be real."]}, "run_times": {"this_property": ["r²SCAN single point with electric field gradients, 2 runs (20 atoms, spin-polarised): 64 s (144 k-points) and 5.1 min (300 k-points) on 16 vCPUs."]}}